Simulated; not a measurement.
{"formula": "Ti12RhIn3", "space_group": "P4/mmm", "property": "relaxed structure and formation energy", "method": {"name": "r²SCAN", "program": "dft", "known_error": "On alloys and other crystals with few anions or none in our tests, it missed measured formation enthalpies by 0.05 eV per atom and volumes by 1.5% on average. Its competing phases and elements may have used any of our builds. Put on one zero, their energies agreed within 0.13 meV per atom in nine of ten, but about one magnetic run in fifty ended in another state."}, "notes": ["A learned potential took the relaxation's first steps, and DFT finished it. No distortion of lower symmetry was looked for, except any that an order of spins or orbitals brings, so the crystal may be unstable against one.", "The hull is built from a list of measured and predicted phases of these elements, in the same method. Most of those were relaxed by a learned potential and then loosely by DFT, which in a few left the potential's cell as it was.", "In our tests the cohesive energies of 22 transition metals missed by 0.4 eV per atom on average, and a compound carries its elements' errors in proportion.", "The states at the Fermi level are averaged over about 0.1 eV.", "A label such as Ti1 counts that element's sites, in the structure's order.", "The formation energy is relative to ω-Ti (lower in r²SCAN than its usual form), fcc Rh and tetragonal In.", "Our list of phases has no other structure of this formula, so none was compared.", "r²SCAN can give a metal moments that are too large, or that the real one lacks, and can choose the wrong order."], "structure": {"cell": {"a": 4.335, "c": 15.267}, "sites": [["Ti", "1a", 0, 0, 0], ["Ti", "1b", 0, 0, 0.5], ["Ti", "2g", 0, 0, 0.2341], ["Ti", "4i", 0, 0.5, 0.1071], ["Ti", "4i", 0, 0.5, 0.3676], ["Rh", "1c", 0.5, 0.5, 0], ["In", "1d", 0.5, 0.5, 0.5], ["In", "2h", 0.5, 0.5, 0.2384]], "relaxed_in": "r²SCAN", "before_relaxation": {"source": "a calculated one from the Alexandria database", "space_group": "P4/mmm", "cell": {"a": 4.223, "c": 15.816}, "sites": [["Ti", "1a", 0, 0, 0], ["Ti", "1b", 0, 0, 0.5], ["Ti", "2g", 0, 0, 0.238], ["Ti", "4i", 0, 0.5, 0.1082], ["Ti", "4i", 0, 0.5, 0.3708], ["Rh", "1c", 0.5, 0.5, 0], ["In", "1d", 0.5, 0.5, 0.5], ["In", "2h", 0.5, 0.5, 0.24]]}}, "values": {"formation_energy_eV_per_atom": -0.227, "energy_above_hull_meV_per_atom": 45, "cohesive_energy_eV_per_atom": 4.53, "band_gap_eV": 0.0, "states_at_fermi_level_per_eV_per_atom": 0.71, "unenhanced_sommerfeld_coefficient_mJ_per_K2_per_mol_of_atoms": 1.68, "density_g_per_cm3": 5.91, "volume_Å3_per_atom": 17.93, "magnetic_order": "ferromagnetic", "kind_of_order_is_decided_in_this_method": true, "net_moment_μB_per_formula_unit": 14.37, "dimensions_of_bonding": 3, "is_polar": false, "nearest_neighbours_Å": {"Ti–Rh": 2.72, "Ti–Ti": 2.72, "Ti–In": 2.93}, "neighbours": {"Ti1": "8 Ti at 2.72 Å and 4 Rh at 3.07 Å [distorted cuboctahedron]", "Ti2 and Ti3": "8 Ti at 2.91 to 2.98 Å and 4 In at 3.07 Å [cuboctahedron]", "Ti4": "9 Ti at 2.72 to 3.27 Å, 2 Rh at 2.72 Å and 2 In at 2.95 Å", "Ti5": "4 In (2 at 2.93 and 2 at 2.96 Å) and 8 Ti (2 at 2.96, 2 at 2.98 and 4 at 3.07 Å) [cuboctahedron]", "Rh": "12 Ti (8 at 2.72 and 4 at 3.07 Å) [distorted cuboctahedron]", "In1 and In2": "12 Ti at 2.93 to 3.07 Å [cuboctahedron]"}, "shortest_distances_of_other_pairs_Å": {"Rh–In": 3.64, "In–In": 3.99}, "lowest_mixture_of_other_formulas": [{"formula": "Ti3In", "space_group": "I4/mmm", "share_of_atoms": 0.75, "formation_energy_eV_per_atom": -0.197, "structure_is_from": "the Materials Project"}, {"formula": "Ti2Rh", "space_group": "I4/mmm", "share_of_atoms": 0.188, "formation_energy_eV_per_atom": -0.667, "structure_is_from": "the Materials Project"}, {"formula": "Ti", "share_of_atoms": 0.062}], "energy_above_that_mixture_meV_per_atom": 45}, "run_times": {"relaxation_and_ground_state": ["The learned potential PET-MAD, first guess at the structure, which DFT may not use (16 atoms): 22 s on 4 vCPUs (Intel Xeon).", "r²SCAN single point, 2 runs (16 atoms): 14 s (32 k-points, spin-polarised) and 42 s (243 k-points, light settings) on 4 vCPUs (Intel Xeon).", "r²SCAN single point, 36 runs (spin-polarised): from 16 s (16 atoms, 243 k-points, light settings) to 6.8 min (32 atoms, 100 k-points, light settings) on 16 vCPUs (Intel Xeon), summing to 54 min.", "r²SCAN relaxation, 4 runs (16 atoms, 144 k-points, spin-polarised): from 45 s (5 steps) to 88 s (6 steps) on 16 vCPUs (Intel Xeon), summing to 3.9 min.", "r²SCAN single point, 2 runs (16 atoms, 243 k-points, spin-polarised, light settings): 3.5 to 5.3 min each on 16 vCPUs (Intel Xeon).", "r²SCAN single point with band energies (16 atoms, 324 k-points, bands at 102 k-points, spin-polarised): 66 s on 16 vCPUs (Intel Xeon).", "Together these used 18 vCPU-hours."]}}